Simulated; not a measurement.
{"formula": "Sc5Pt2Sb", "space_group": "I4/mcm", "property": "Bader charges", "method": {"name": "r²SCAN, with Bader's analysis of the density", "program": "our DFT code", "known_error": "In our tests on over 100 crystals, our DFT code's and VASP's mean charges of an element differed by 0.01 e in the median, and by about 0.3 e at most, in perchlorates, where our DFT code's match a calculation with all the electrons."}, "notes": ["Sites are numbered by element in the order of the structure's list, and are given only where an element's atoms differ by 0.05 e or more.", "A Bader charge is not an oxidation state: in a salt it's usually smaller, and in an alloy it also counts how the atoms share the space.", "Our own script averages the atoms' charges, and gives any maximum of the density on a bond between two like atoms of a non-metal or metalloid to those atoms.", "Electrons between the atoms, as in an electride, count as an atom's unless the density has a maximum there.", "The values leave out spin–orbit coupling."], "values": {"mean_charges_e": {"Sc": 1.44, "Pt": -2.42, "Sb": -2.17}, "charges_of_unlike_sites_e": {"Sc1": 1.53, "Sc2": 1.42}, "mean_basin_volumes_Å3": {"Sc": 13.0, "Pt": 31.2, "Sb": 39.8}, "electrons_outside_the_atoms_per_formula_unit": 0.19}, "structure": {"cell": {"a": 7.233, "c": 12.905}, "sites": [["Sc", "4c", 0, 0, 0], ["Sc", "16l", 0.155, 0.655, 0.1413], ["Pt", "8h", 0.3596, 0.8596, 0], ["Sb", "4a", 0, 0, 0.25]], "relaxed_in": "r²SCAN", "starting_structure": "a calculated one, made by putting other elements into a structure from the Materials Project or the Crystallography Open Database and relaxing it with the learned potential PET-OMat"}, "ground_state": {"method": "r²SCAN", "program": "our DFT code", "energy_above_hull_meV_per_atom": 24, "magnetic_order": "none"}, "notes_on_the_results": {"notes": ["The density has maxima away from the nuclei, whose 0.19 electrons per formula unit belong to no atom."]}, "run_times": {"this_property": ["Our DFT code, r²SCAN single point with Bader charges (16 atoms, 245 k-points): 94 s on 4 vCPUs (Intel Xeon)."]}}